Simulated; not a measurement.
{"formula": "Al2AsP", "space_group": "I-42d", "property": "electronic permittivity and Born charges", "method": {"name": "HSE06 perturbation theory, with the ions held, on the structure from r²SCAN", "program": "dft", "known_error": "In our tests of HSE06 on 19 crystals without moments, the electronic permittivity was typically 2% from the measured one, and at worst 35% too low."}, "notes": ["Those differ slightly, which adds to the error of any difference between the runs, and can by itself fail a check.", "The indices and the reflectance, at normal incidence, hold well below the gap and above the vibrations, and the polarisability is by Clausius and Mossotti's relation.", "Tensors have x along a and y in the plane of a and b, and a Born tensor is that of the atom at its site's listed position, with a row for each direction of the field.", "The structure's stability wasn't tested in HSE06.", "The remaining notes are on the crystal's structure and ground state.", "The gap in r²SCAN is typically 20 to 30% too narrow, by our tests."], "values": {"electronic_permittivity": 7.7, "refractive_index": 2.78, "principal_refractive_indices": [2.775, 2.775, 2.775], "birefringence": 0.0, "reflectance_below_the_gap": 0.221, "electronic_polarisability_Å3_per_formula_unit": 14.3, "electronic_permittivity_tensor": [[7.7, 0, 0], [0, 7.7, 0], [0, 0, 7.7]], "born_charges_e": [{"site": "Al", "mean": 2.21, "tensor": [[2.21, 0, 0], [0, 2.21, 0], [0, 0.02, 2.2]]}, {"site": "As", "mean": -2.04, "tensor": [[-2.06, 0.01, 0], [-0.01, -2.06, 0], [0, 0, -2.01]]}, {"site": "P", "mean": -2.37, "tensor": [[-2.36, -0.02, 0], [0.02, -2.36, 0], [0, 0, -2.39]]}]}, "structure": {"cell": {"a": 5.578, "c": 11.148}, "sites": [["Al", "8d", 0.2611, 0.25, 0.125], ["As", "4a", 0, 0, 0], ["P", "4b", 0, 0, 0.5]], "relaxed_in": "r²SCAN", "starting_structure": "a calculated one from the Alexandria database"}, "ground_state": {"method": "r²SCAN", "program": "dft", "energy_above_hull_meV_per_atom": 3, "magnetic_order": "none"}, "run_times": {"this_property": ["HSE06 single point (8 atoms, 32 k-points): 10 s on 16 vCPUs (AMD EPYC).", "HSE06 DFPT permittivity and Born charges with their ground state (8 atoms, 32 k-points): 3.1 min on 16 vCPUs (AMD EPYC).", "HSE06 DFPT permittivity and Born charges with their ground state (8 atoms, 5×5×5 k-mesh, 6×6×6 k-mesh for the field's response in a reduced basis, 3×3×3 k-mesh for the exact exchange in that response): 8.6 min on 32 vCPUs (AMD EPYC).", "r²SCAN DFPT permittivity and Born charges with their ground state (8 atoms, 32 k-points): 39 s on 4 vCPUs (AMD EPYC).", "r²SCAN DFPT permittivity and Born charges with their ground state (8 atoms, 5×5×5 k-mesh, 7×7×7 k-mesh for the density and further k-points of its own for the field's response): 25 s on 16 vCPUs (AMD EPYC).", "Together these used 5.6 vCPU-hours."]}}